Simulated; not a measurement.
{"formula": "W6PCl17", "space_group": "C2", "property": "band gap", "method": {"name": "HSE06, without phonons or spin–orbit coupling", "program": "dft", "known_error": "In our one test on a magnet of a 4d or 5d metal HSE06's gap was about 2 eV wider than the measured one, and in 44 magnetic insulators of 3d metals it missed by 0.7 eV on average."}, "notes": ["Those differ slightly, which adds to the error of any difference between the runs, and can by itself fail a check.", "Whether the gap is direct is judged in the zone of the magnetic cell, which is twice as large as the crystal's primitive cell and folds its bands.", "Spin–orbit coupling, which is left out, may change this gap.", "An atomic sphere holds only a third to three quarters of a 4d or 5d ion's spin.", "The remaining notes are on the crystal's structure and ground state.", "The crystal's structure is within 0.1 Å of space group Imm2.", "The magnetic orders were compared without spin–orbit coupling, which is strong on W, and can change which is lowest.", "r²SCAN+U+rVV10 can choose the wrong magnetic order, or give one to a crystal that really has none.", "With a U, an order of the d orbitals can distort a crystal far more than it really does."], "caution": "The crystal's structure or ground state is in some doubt; see the notes after the results.", "structure": {"cell": {"a": 17.694, "b": 9.91, "c": 7.013, "beta": 113.08}, "sites": [["W", "4c", 0.0003, 0, 0.2308], ["W", "4c", 0.0871, 0.4127, 0.088], ["W", "4c", 0.1509, 0.1382, 0.1486], ["P", "2a", 0, 0.1921, 0], ["Cl", "2a", 0, 0.816, 0], ["Cl", "2b", 0, 0.1617, 0.5], ["Cl", "2b", 0, 0.8321, 0.5], ["Cl", "4c", 0.0005, 0.5162, 0.7531], ["Cl", "4c", 0.1477, 0.9683, 0.3961], ["Cl", "4c", 0.1479, 0.9699, 0.8978], ["Cl", "4c", 0.1682, 0.3054, 0.42], ["Cl", "4c", 0.1684, 0.3078, 0.9147], ["Cl", "4c", 0.1726, 0.6023, 0.1712], ["Cl", "4c", 0.2075, 0.6198, 0.7059]], "relaxed_in": "r²SCAN+U+rVV10 (U = 3 eV on W)", "starting_structure": "a calculated one from the Materials Project"}, "values": {"band_gap_eV": 1.49, "gap_type": "direct", "least_direct_gap_eV": 1.49, "band_gap_with_spin_orbit_eV": null, "sizes_of_the_largest_moments_within_atomic_spheres_μB": {"W": 1.1}}, "ground_state": {"method": "r²SCAN+U+rVV10", "program": "dft", "energy_above_hull_meV_per_atom": 137, "band_gap_eV": 1.18, "band_gap_with_spin_orbit_eV": 1.15, "magnetic_order": "antiferromagnetic"}, "notes_on_the_results": {"notes": ["HSE06 with spin–orbit coupling isn't set up here for magnets. The change that the coupling makes in r²SCAN+U+rVV10 would leave a gap of 1.46 eV, but what it does to this partly filled shell there needn't hold in HSE06.", "The remaining notes are on the crystal's structure and ground state.", "The crystal's relaxation began in space group Imm2 with 24 atoms in the primitive cell, and didn't keep that symmetry.", "The lowest calculated mixture of competing phases rests on the fitted energy of W, with which that metal's compounds are usually off by 0.1 eV for each of its atoms, and seldom by over 0.3. Alloys and other metal-rich compounds of W are left out in r²SCAN+U+rVV10, and one of them might lower the mixture.", "The gap in r²SCAN+U+rVV10 may be too narrow, but a U on Mo or W can also open a gap in a crystal that is really a metal.", "A U works against bonds between atoms of Mo or W, and favours moments in their place: in our tests with r²SCAN, it removed the pairs of MoO₂'s measured structure, and took the real La₂Mo₂O₇ from 9 to 67 meV per atom above the hull. Here such atoms have moments and lie near enough to bond, so those moments, the structure and any gap may be false, and the crystal may seem more stable than it is."]}, "run_times": {"this_property": ["HSE06 single point with band energies (48 atoms, 4 k-points, bands at 9 k-points, spin-polarised): 5.9 min on 32 vCPUs (AMD EPYC).", "PBEsol+U single point, 2 runs (48 atoms, 4 k-points, spin-polarised): 25 to 29 s each on 4 vCPUs (AMD EPYC).", "PBEsol+U search for the lowest filling of the orbitals (48 atoms, 4 k-points, spin-polarised, light settings): 2.9 min on 4 vCPUs (AMD EPYC).", "HSE06 single point with band energies (48 atoms, 4 k-points, bands at 9 k-points, spin-polarised): 38 min on 32 vCPUs (AMD EPYC).", "Together these used 24 vCPU-hours."]}}